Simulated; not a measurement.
{"property": "binding of a point defect to a dislocation", "host": "SiC", "host_structure": "zinc-blende", "dislocation": "Lomer edge dislocation", "burgers_vector": "1/2⟨110⟩, 3.08 Å long", "line": "⟨110⟩", "glide_plane": "{001}", "core": "Si core", "form": "5/7 ring (rings as seen along the line)", "defect": "P in place of C", "series": ["Substitutes for C, and its vacancy, at the Lomer edge dislocation (Si core) in 3C-SiC, by defect", "P in place of C at the dislocations of 3C-SiC, by dislocation"], "definition": "The defect's energy in the perfect crystal less that at its best place found at the core, each over the same cell without it, so that a positive value means attraction. The defect is defined by the atoms added and removed, and may take any shape. The main value has the Fermi level at the middle of each method's own gap, and on each side the charge that HSE06 makes stable there, among those found. The cores' own bands keep their filling.", "cell": "A periodic cell of 560 atoms, 12.3 Å long along the line, has two straight dislocations of opposite sign. Each lies 15 Å from the nearest other, and the cell was strained to cancel its mean stress, except along the line. The two cores are chemically unlike. One dislocation takes the defect.", "method": "Plane-wave PAW DFT in our DFT code, at 0 K, with no vibrations or spin–orbit coupling. Every run has a cutoff of 330 eV (the middle of its fade, and below the program's default for many elements) and Gaussian smearing of 0.01 eV. r²SCAN relaxed the structures, at its own lattice. The values in HSE06 and a dielectric-dependent r²SCAN hybrid (15.3% exact exchange, which is 1/ε∞ in r²SCAN) are single points on those. Each supercell's energy follows our DFT code's search for lower electronic states, magnetic ones included. The reference is a perfect supercell of 576 atoms with the same length along the line. Forces are under 0.02 eV/Å, at the k-point (¼, ¼, ¼). Charged cells have Kumagai and Oba's correction, with r²SCAN's static permittivity (a mean of 9.8), and the two cells are aligned by the potential at the atoms farthest from the cores. A charge counts only where our own test finds its carriers bound to the defect, and not spread through the cell or along a core. A carrier that only a hybrid's own relaxation would trap is missed.", "search": "At the core the learned potential PET-MAD made 54 relaxations, from unlike sites and from random leaps. At each charge of the main search another learned potential relaxed 32 starts. DFT relaxed 5 structures: the lowest of those and some sites picked for their strain or bonding, and at other charges its own lowest. The perfect crystal was searched likewise, with 3 in DFT.", "known_errors": "This kind of calculation missed its small check against measurements. In Si, r²SCAN binds neutral O 44% and neutral B 90% more strongly than measured, and neutral Au 53% more weakly, though measurements average over sites. A weaker check of sites, mostly against images of nitride alloys, passed with 9 of 10: in eight cases in GaN, AlN and diamond (four from one experiment) r²SCAN puts the solute on the observed side of the core, as its size alone would, and in GaN it picks the dislocation that gathers more Al, but not the one that gathers more Mg. Binding energies in other hosts, and the charge levels, are unchecked. In 15 repeats, a cell with 1.8 times the atoms changed r²SCAN's binding by 0.025 eV (3%) on average, and by up to 0.08 eV (20%) for a charged dopant in GaAs. In 5, a longer line changed it by 0.016 eV (1%) on average. In 29 random cases, two searches from different seeds, one twice as wide and neither with exchanges of atoms, gave main values within 0.05 eV in 25. For a vacancy and an interstitial in SiC they differed by 0.6 and 0.7 eV (19 and 66%). In 6 cases the energy at some charge differed by over 0.1 eV, so the other charges and the levels are less sure. On 67 bindings in 14 semiconductors, r²SCAN in VASP differed by 0.024 eV (2%) on average, and at most by 0.18 eV (43%), for Cu in InP. That leaves out five in which VASP ended in another spin state, and those in which it gave no value. In 58 tests of r²SCAN, PBEsol and RPBE on small cells, these settings gave forces within 0.5% of those at 600 eV with the default cores.", "doubts": ["Some of these results are doubtful; see the notes after them."], "charge": {"at_the_core": 1, "in_the_perfect_crystal": 1}, "binding_energy_eV": {"r²SCAN": 3.19, "HSE06": 3.17, "dielectric-dependent r²SCAN hybrid": 3.27}, "agreement": "All find attraction. They span 0.10 eV, or 3% of their mean size.", "by_charge": {"+1": {"r²SCAN at the core": "4 Si at 2.24–2.39 Å, 0.0 μB", "r²SCAN in the perfect crystal": "4 Si at 2.15 Å, 0.0 μB", "binding_eV": {"r²SCAN": 3.19, "HSE06": 3.17}}, "0": {"r²SCAN at the core": "leaves electrons in a band", "r²SCAN in the perfect crystal": "leaves electrons in a band"}, "−1": {"r²SCAN at the core": "not calculated", "r²SCAN in the perfect crystal": "leaves electrons in a band"}}, "charge_levels": {"about": "Transitions between the charges that count, in eV above the perfect crystal's valence edge, so with no shallow, hydrogen-like ones. HSE06 has only the charges that r²SCAN makes stable in or near its gap, at the core or in the crystal. The core's are given only within the window in which the clean core stays neutral, as judged by the clean array's bands and by opening a bond to trap two carriers.", "r²SCAN": {"crystal's_gap": 1.72, "in_the_perfect_crystal": "none found", "window": [0.34, 1.66], "at_the_core": "none found", "binding_eV_with_the_Fermi_level_at_the_window's_ends": [3.19, 3.19]}, "HSE06": {"crystal's_gap": 2.23, "in_the_perfect_crystal": "none found", "window": [0.34, 2.18], "at_the_core": "none found", "binding_eV_with_the_Fermi_level_at_the_window's_ends": [3.17, 3.17]}}, "by_place": {"about": "r²SCAN's binding at each unlike place that it relaxed, with the charge +1 there and in the perfect crystal. ", "columns": ["x from the core's middle (Å)", "y", "the clean site's volume (% over the crystal's)", "nearest atoms", "binding (eV)"], "rows": [[0.0, 1.1, 32.7, "4 Si at 2.24–2.39 Å", 3.19], [-2.3, -0.7, 4.3, "4 Si at 2.09–2.28 Å", 0.58], [-7.6, -7.2, 0.0, "4 Si at 2.13–2.16 Å", -0.01, "between the dislocations"], [0.0, -5.4, -8.3, "4 Si at 2.09–2.10 Å", -1.46]]}, "structures_in_r²SCAN": {"about": "Of the main states. Atoms are given in Å from the guest, with z along the line, and at the core y normal to {001}. The crystal's nearest neighbours are 1.89 Å apart. A Löwdin charge depends on its basis, and suits only a comparison of the two places.", "clean_core": {"period_ang": 3.08, "in_6.16_ang_of_line": {"rings_of_3_4_5_or_7_atoms": {"5": 4, "7": 4}, "atoms_without_their_four_usual_neighbours": {"Si bonded to 3 C and 1 Si": 4}}, "shortest_and_longest_bonds_ang": {"Si–C": [1.8, 2.18], "Si–Si": [2.3, 2.3]}, "least_and_greatest_bond_angle_deg": [97, 129]}, "at_the_core": {"ang_from_the_core's_middle": 1.1, "side": "away from the extra half-plane (stretched)", "clean_site's_Voronoi_volume_percent_over_the_crystal's": 32.7, "clean_site's_neighbours": {"Si": 4}, "electron's_potential_energy_at_the_clean_site_over_the_far_atoms'_eV": -0.85, "nearest_atoms": "4 Si at 2.24–2.39 Å", "ang_off_its_site": 0.15, "host_atoms_that_moved_over_0.3_bonds": 0, "Lowdin_charge_e": -0.16, "moment_added_to_the_cell_muB": 0.0, "charge_correction_eV": 0.09, "atoms": ["P 0.00 0.00 0.00", "Si 0.00 1.45 1.70", "Si 0.00 1.45 -1.70", "Si -2.20 -0.94 0.00", "Si 2.20 -0.94 0.00", "C 0.00 0.17 3.12", "C 0.00 0.17 -3.12"]}, "in_the_perfect_crystal": {"nearest_atoms": "4 Si at 2.15 Å", "ang_off_its_site": 0.0, "host_atoms_that_moved_over_0.3_bonds": 0, "Lowdin_charge_e": -0.09, "moment_added_to_the_cell_muB": 0.0, "charge_correction_eV": 0.09, "atoms": ["P 0.00 0.00 0.00", "Si -1.02 0.72 -1.75", "Si -1.02 0.72 1.75", "Si 2.02 0.72 0.00", "Si 0.00 -2.15 0.00", "C 0.00 0.00 3.13", "C 0.00 0.00 -3.13", "C 0.91 -2.56 1.57", "C 2.72 0.00 -1.57", "C 2.72 0.00 1.57", "C 0.91 -2.56 -1.57", "C -1.81 -2.56 0.00", "C 1.81 2.56 0.00", "C -0.91 2.56 1.57", "C -2.72 0.00 -1.57", "C -0.91 2.56 -1.57", "C -2.72 0.00 1.57"]}}, "notes_on_the_results": {"doubts": ["So whatever happens over about 5 Å from a core may owe more to the cell than to a lone dislocation."]}, "run_times": ["r²SCAN relaxation of the host alone in the dipole's cell, with a search for lower electronic states, in our DFT code (560 atoms): 261 s on 16 vCPUs (AMD EPYC).", "a search of a defect's sites and shapes, with the learned potential PET-MAD, 2 runs (560 to 576 atoms): 256 to 267 s each on 16 vCPUs (AMD EPYC).", "r²SCAN relaxation of the defect in the dipole's cell, with a search for lower electronic states, in our DFT code, 5 runs (560 atoms): 17 to 36 s each on one H100.", "relaxations with a learned potential, and not DFT, 6 runs (560 to 576 atoms): 6 to 8 s each on one shared H100.", "HSE06 single point of the defect in the dipole's cell, with a search for lower electronic states, in our DFT code (560 atoms): 31 s on one H100.", "HSE06 single point of the host alone in the dipole's cell, with a search for lower electronic states, in our DFT code (560 atoms): 32 s on one H100.", "r²SCAN relaxation of carriers that the clean core traps, in the dipole's cell, with a search for lower electronic states, in our DFT code, 2 runs (560 atoms): 277 to 365 s each on 16 vCPUs (AMD EPYC).", "dielectric-dependent r²SCAN hybrid single point of the defect in the dipole's cell, with a search for lower electronic states, in our DFT code (560 atoms): 38 s on one H100.", "dielectric-dependent r²SCAN hybrid single point of the host alone in the dipole's cell, with a search for lower electronic states, in our DFT code (560 atoms): 39 s on one H200.", "r²SCAN relaxation of the host alone in the perfect supercell, with a search for lower electronic states, in our DFT code (576 atoms): 245 s on 16 vCPUs (AMD EPYC).", "r²SCAN relaxation of the defect in the perfect supercell, with a search for lower electronic states, in our DFT code, 3 runs (576 atoms): 18 to 44 s each on one H100.", "HSE06 single point of the defect in the perfect supercell, with a search for lower electronic states, in our DFT code (576 atoms): 37 s on one H100.", "HSE06 single point of the host alone in the perfect supercell, with a search for lower electronic states, in our DFT code (576 atoms): 29 s on one H200.", "dielectric-dependent r²SCAN hybrid single point of the defect in the perfect supercell, with a search for lower electronic states, in our DFT code (576 atoms): 39 s on one H100.", "dielectric-dependent r²SCAN hybrid single point of the host alone in the perfect supercell, with a search for lower electronic states, in our DFT code (576 atoms): 36 s on one H200."]}